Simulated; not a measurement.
{"formula": "Mg4Pd15Sn", "space_group": "P4/mmm", "property": "plasma frequency and Fermi velocity", "method": {"name": "r²SCAN", "program": "The DFT code and BoltzTraP2 26.3.1", "known_error": "In our tests on 28 metals, its plasma frequencies missed the measured ones by 13% in the median and were mostly too high, most of all in the magnets Fe and FeSn, at 1.7 and 2.6 times the measured."}, "notes": ["BoltzTraP2 interpolated the bands from 8330 irreducible k-points. The sums over the Fermi surface are at 300 K, without spin–orbit coupling. The plasma frequency is Drude's, unscreened. All electrons are taken to have one mean free path λ, which isn't calculated. Correlations that make electrons heavier are left out."], "structure": {"cell": {"a": 3.954, "c": 19.66}, "sites": [["Mg", "2g", 0, 0, 0.2021], ["Mg", "2g", 0, 0, 0.4004], ["Pd", "1c", 0.5, 0.5, 0], ["Pd", "2e", 0, 0.5, 0.5], ["Pd", "2h", 0.5, 0.5, 0.2028], ["Pd", "2h", 0.5, 0.5, 0.4012], ["Pd", "4i", 0, 0.5, 0.1022], ["Pd", "4i", 0, 0.5, 0.3018], ["Sn", "1a", 0, 0, 0]], "relaxed_in": "r²SCAN", "starting_structure": "a calculated one from the Alexandria database"}, "values": {"plasma_frequency_eV": 3.96, "rms_fermi_velocity_1e5_m_per_s": 3.38, "resistivity_times_mean_free_path_1e-16_ohm_m2": 13.2, "lowest_plasma_frequency_eV": 3.44, "highest_plasma_frequency_eV": 4.19, "resistivity_times_mean_free_path_along_best_axis_1e-16_ohm_m2": 12.0, "resistivity_times_mean_free_path_along_worst_axis_1e-16_ohm_m2": 16.3}, "ground_state": {"method": "r²SCAN", "program": "dft", "energy_above_hull_meV_per_atom": 12, "magnetic_order": "none"}, "notes_on_the_results": {"notes": ["The plasma frequency is 4.19 eV in the ab plane and 3.44 along c, with a root mean square of 3.96. On their own k-mesh, these sums have 0.80 states per eV and atom at the Fermi level.", "The resistivity times λ is 12.0 × 10⁻¹⁶ Ω m² in the ab plane and 16.3 along c, with a harmonic mean of 13.2."]}, "run_times": {"this_property": ["r²SCAN single point with band energies, 37 runs (20 atoms, 144 k-points): from 17 s (bands at 44 k-points) to 2.3 min (bands at 320 k-points) on 16 vCPUs (Intel Xeon), summing to 47 min.", "BoltzTraP2, band interpolation and Boltzmann transport, 6 runs (20 atoms, 16 bands): from 5 s (44 irreducible k-points) to 83 s (3,125 irreducible k-points) on 4 vCPUs (Intel Xeon), summing to 2.2 min.", "BoltzTraP2, band interpolation and Boltzmann transport (20 atoms, 16 bands, 8,330 irreducible k-points): 6.4 min on 32 vCPUs (AMD EPYC).", "Together these used 16 vCPU-hours."]}}